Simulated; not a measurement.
{"formula": "CuMn5(PO4)4", "space_group": "P2_1", "property": "altermagnetism and spin splitting", "method": {"name": "r²SCAN+U (U = 1.7 eV on Mn)", "program": "dft", "known_error": "Its classing of a given order agreed with a second analysis for all 137 antiferromagnets in our tests, and r²SCAN overstated the largest splitting by 40% in the one metal that we set against photoemission (Yang et al., arXiv:2405.12575)."}, "notes": ["These values belong to the calculated collinear order, which may well not be the real one, and another order would have others.", "The remaining notes are on the crystal's structure and ground state.", "r²SCAN binds monovalent Cu in oxides too weakly against divalent Cu and the metal, by about 0.1 eV for each Cu atom in our test against measurement. So it makes Cu₂O unstable against CuO and Cu, though the real one is stable.", "r²SCAN+U can choose the wrong magnetic order, or give one to a crystal that really has none."], "caution": "The crystal's structure or ground state is in some doubt; see the notes after the results.", "structure": {"cell": {"a": 6.092, "b": 11.708, "c": 8.841, "beta": 99.01}, "sites": [["Cu", "2a", 0.0818, 0.0045, 0.1971], ["Mn", "2a", 0.0882, 0.3555, 0.4523], ["Mn", "2a", 0.124, 0.6528, 0.1271], ["Mn", "2a", 0.3778, 0.2625, 0.8799], ["Mn", "2a", 0.4126, 0.5781, 0.5591], ["Mn", "2a", 0.4259, 0.8954, 0.7622], ["P", "2a", 0.047, 0.3735, 0.1124], ["P", "2a", 0.1406, 0.1085, 0.5892], ["P", "2a", 0.3614, 0.8236, 0.4051], ["P", "2a", 0.4363, 0.5347, 0.894], ["O", "2a", -0.0016, 0.4926, 0.0336], ["O", "2a", 0.0773, 0.284, 0.9904], ["O", "2a", 0.0741, 0.5359, 0.4335], ["O", "2a", 0.1284, 0.1805, 0.7352], ["O", "2a", 0.1349, 0.8371, 0.7972], ["O", "2a", 0.1461, 0.8966, 0.373], ["O", "2a", 0.1562, 0.1845, 0.452], ["O", "2a", 0.2211, 0.5291, 0.7759], ["O", "2a", 0.252, 0.3831, 0.2364], ["O", "2a", 0.3545, 0.0351, 0.6172], ["O", "2a", 0.3489, 0.7554, 0.5523], ["O", "2a", 0.3723, 0.7434, 0.2676], ["O", "2a", 0.3795, 0.0634, 0.2035], ["O", "2a", 0.4187, 0.63, 0.0118], ["O", "2a", 0.4259, 0.3963, 0.5738], ["O", "2a", 0.486, 0.4203, 0.9782]], "relaxed_in": "r²SCAN+U (U = 1.7 eV on Mn)", "starting_structure": "a calculated one from the Alexandria database"}, "values": {"is_altermagnet": true, "largest_spin_moment_within_a_sphere_μB": 4.23, "wave_type": "d", "mean_splitting_in_the_top_1_eV_of_filled_states_eV": 0.006, "mean_splitting_in_the_bottom_1_eV_of_empty_states_eV": 0.0, "largest_splitting_in_those_filled_states_eV": 0.035, "is_clearly_below_other_sorts_of_order": false, "best_other_order_less_best_altermagnet_meV_per_magnetic_atom": -0.2}, "ground_state": {"method": "r²SCAN+U", "program": "dft", "energy_above_hull_meV_per_atom": 17, "magnetic_order": "antiferromagnetic", "kind_of_order_is_decided_in_this_method": false}, "notes_on_the_results": {"notes": ["In the calculated order, spins are opposed in all of the Mn2–Mn3 pairs at 3.31 Å and in none of the Mn1–Mn4 pairs at 3.32 Å. An element's sites are numbered as they come in the structure. The real crystal's pattern can be another.", "It is an altermagnet, of d-wave type. No translation or inversion takes one spin's atoms to the other's, but a twofold screw rotation does. So the two spins' bands are split, with a sign that changes across two surfaces through Γ. Of the orders that were searched, the best that isn't an altermagnet lies within 1 meV per Cu or Mn atom of it, which is too close to rank. An order that alternates from cell to cell is no altermagnet. For each of the 7 distinct ways to double the cell, the one that is most like this order was also run, with no atom moved from this order's own relaxed structure. The lowest of those, which alternates across the (010) planes, lies within 1 meV per Cu or Mn atom of it, which is too close to rank. The energy that is given for the best other order counts the lowest of the doubled cells too.", "The splittings leave out spin–orbit coupling, and are between each band and the same band of the other spin at its k-point. A mean splitting is over a mesh of 251 k-points that is skewed to keep off the planes where symmetry allows no splitting. The largest splitting found in the top 1 eV of the filled states is 0.035 eV, between −0.71 and −0.67 eV from the valence top, at a point near k = (0.21, 0.25, 0.33). Bands are paired in order of energy, which understates a splitting where they cross. Here k is in the reciprocal axes of the conventional cell.", "The remaining notes are on the crystal's structure and ground state.", "The magnetic order is undecided, since the lowest states are too close to rank with confidence.", "The crystal has moments on Cu, which has no U, and in our tests on such compounds the gap in r²SCAN+U was typically a third of HSE06's."]}, "run_times": {"this_property": ["r²SCAN+U single point with band energies (52 atoms, 60 k-points, bands at 125 k-points, spin-polarised): 6.0 min on 16 vCPUs (Intel Xeon).", "r²SCAN+U single point, 8 runs (spin-polarised): from 43 s (52 atoms, 48 k-points) to 5.8 min (104 atoms, 24 k-points) on 16 vCPUs, summing to 22 min.", "Together these used 7.4 vCPU-hours."]}}